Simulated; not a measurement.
{"formula": "K2PtIn2O6", "space_group": "C2/m", "property": "spin–orbit splittings at the band edges", "method": {"name": "r²SCAN with spin–orbit coupling", "program": "dft", "known_error": "In our tests on 11 semiconductors with no atom heavier than tellurium, r²SCAN's split-off energies were typically 5% under the measured ones (in Carrier and Wei, arXiv:cond-mat/0403409), while its gaps are usually too narrow, and its spin splittings have had only one test against measurement (Sakano et al., arXiv:1205.3005)."}, "notes": ["The bands, and so the gap, were made self-consistent with spin–orbit coupling, with no atom moved.", "The crystal has an inversion, which with time reversal keeps every level twofold, so no band's spins are split.", "Coordinates of k are in the reciprocal axes of the conventional cell.", "The remaining notes are on the crystal's structure and ground state.", "In our tests on compounds of Rh, Ir, Pd, Pt or Au with oxygen or a halogen, the gap in r²SCAN was typically 30 to 50% narrower than HSE06's, which may itself be too wide."], "values": {"r²SCAN_gap_without_the_coupling_eV": 2.66, "r²SCAN_gap_with_the_coupling_eV": 2.57, "valence_top_at": "zone-boundary point k = (0, 1, 0.5)", "conduction_bottom_at": "Γ", "valence_spin_splitting_meV": 0, "valence_spin_splitting_coefficient_α_eV_Å": 0, "conduction_spin_splitting_meV": 0, "conduction_spin_splitting_coefficient_α_eV_Å": 0}, "structure": {"cell": {"a": 5.621, "b": 9.612, "c": 6.424, "beta": 106.52}, "sites": [["K", "4g", 0, 0.1664, 0], ["Pt", "2c", 0, 0, 0.5], ["In", "4h", 0, 0.335, 0.5], ["O", "4i", 0.2536, 0, 0.3273], ["O", "8j", 0.2121, 0.1576, 0.6732]], "relaxed_in": "r²SCAN", "starting_structure": "a guess, made by putting other elements into another crystal's structure, and relaxing or resizing it with learned potentials"}, "ground_state": {"method": "r²SCAN", "program": "dft", "energy_above_hull_meV_per_atom": 0, "magnetic_order": "none"}, "notes_on_the_results": {"notes": ["Without the coupling, neither edge is a threefold level that lies clear of the other bands, so no split-off energy is given."]}, "run_times": {"this_property": ["r²SCAN+SOC single point with band energies (11 atoms, 63 k-points, with a search for the band edges over many further k-points): 21 s on 16 vCPUs (AMD EPYC)."]}}